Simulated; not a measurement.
{"formula": "Ba6Zn6ZrS14", "space_group": "I4/mcm", "property": "orbital make-up of the electronic states", "method": {"name": "r²SCAN+rVV10, with Löwdin's projections of the states", "program": "our DFT code", "known_error": "In our tests on 61 crystals, our DFT code and VASP agreed within 0.05 eV on a centre and 1 point on a share nine times in ten, but another choice of orbitals often changes a share by 10 to 60% of itself, and typically moves a centre by 0.1 eV, or by 0.3 for an early metal's d and 0.7 for a metal's p."}, "notes": ["Our DFT code projects the states on free atoms' orbitals, made orthogonal by Löwdin's method, and our own script averages over energy, so counts and shares are approximate.", "A shell's centre is the mean energy of the middle 80% of its filled states, over all its element's atoms, and its marks are the means around their 10% and 90% points. Its count includes its share of the bonds, so a formally empty shell has one too.", "In our tests against measurement (in arXiv:1505.05245 and arXiv:2007.11150), r²SCAN put the d states of Zn and Cd 1.6 to 3.2 eV too high.", "Energies are from the valence-band top, and states are counted down to −17 eV. A shell may have gaps between its marks, so its centre is a mean and needn't be a level. Weight in a distant band can pull a mark far out, and the centre too.", "The shares of the highest filled and the lowest empty state are means over any states that are degenerate with them. Those within 0.3 eV can differ, since a flatter band nearby can outweigh that state.", "The rest of the states lies in shells that aren't named, such as most elements' outer s, or in no orbital, as between the atoms. Most metals' empty p shells aren't projected on, so their neighbours' counts and shares take in part of that weight.", "The empty d shell of Ba is projected on for the shares, and not for the counts.", "The d shell of Ba is wide enough to take in part of the neighbours' states, so its weight in the filled states can be too high.", "These states are calculated without spin–orbit coupling, which would split Ba 5p.", "The remaining notes are on the crystal's structure and ground state.", "The gap in r²SCAN+rVV10 is typically 20 to 30% too narrow, by our tests."], "values": {"filled_shells": {"Ba 5p": {"electrons_per_atom": 6.0, "centre_eV": -12.18, "lower_mark_eV": -12.9, "upper_mark_eV": -11.3}, "Zn 3d": {"electrons_per_atom": 10.0, "centre_eV": -6.32, "lower_mark_eV": -6.7, "upper_mark_eV": -5.5}, "Zr 4d": {"electrons_per_atom": 2.7, "centre_eV": null, "lower_mark_eV": null, "upper_mark_eV": -1.5}, "S 3p": {"electrons_per_atom": 5.3, "centre_eV": -1.97, "lower_mark_eV": -4.8, "upper_mark_eV": -0.5}}, "shares_within_0.3_eV_of_the_valence_band_top_percent": {"S 3p": 93, "Ba 5d": 3, "Zn 3d": 1, "the rest": 3}, "shares_within_0.3_eV_of_the_conduction_band_bottom_percent": {"Zr 4d": 67, "S 3p": 14, "Ba 5d": 13, "the rest": 5}, "shares_of_the_highest_filled_state_percent": {"S 3p": 95, "Zn 3d": 3, "the rest": 2}, "shares_of_the_lowest_empty_state_percent": {"Zr 4d": 68, "Ba 5d": 15, "S 3p": 13, "the rest": 4}}, "structure": {"cell": {"a": 16.287, "c": 9.849}, "sites": [["Ba", "8h", 0.2289, 0.7289, 0], ["Ba", "16j", 0.1982, 0, 0.25], ["Zn", "8h", 0.3826, 0.8826, 0], ["Zn", "16l", 0.0891, 0.5891, 0.15], ["Zr", "4c", 0, 0, 0], ["S", "4a", 0, 0, 0.25], ["S", "4b", 0, 0.5, 0.25], ["S", "16k", 0.0157, 0.6729, 0], ["S", "16k", 0.1123, 0.1135, 0], ["S", "16l", 0.1682, 0.6682, 0.2919]], "relaxed_in": "r²SCAN+rVV10", "starting_structure": "a calculated one from the Materials Project"}, "ground_state": {"method": "r²SCAN+rVV10", "program": "our DFT code", "energy_above_hull_meV_per_atom": 0, "magnetic_order": "none"}, "notes_on_the_results": {"notes": ["Part of Zr 4d lies far down, among the s bands, which pull its lower mark down to −10.4 eV, and can pull its centre too, which comes out at −3.17 eV, so neither is given as a value.", "The highest energy at which Ba 5p holds most of the states is −11.75 eV, with no empty range between that and the next filled states."]}, "run_times": {"this_property": ["Our DFT code, r²SCAN+rVV10 single point with density of states, 2 runs (54 atoms, 3×3×3 k-mesh, 7×7×7 k-mesh for the density of states): 4.3 to 5.8 min each on 16 vCPUs (AMD EPYC).", "Of these, the runs added for the analysis of the shells (methods run: r²SCAN+rVV10) used 93 vCPU-minutes.", "Of these, the runs added for the analysis of the band edges (methods run: r²SCAN+rVV10) used 69 vCPU-minutes.", "A calculation may also rest on runs that weren't added for it."]}}